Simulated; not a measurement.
{"formula": "Ni2IrZn4", "space_group": "I4/mmm", "property": "plasma frequency and Fermi velocity", "method": {"name": "r²SCAN", "program": "The DFT code and BoltzTraP2 26.3.1", "known_error": "In our tests on 28 metals, its plasma frequencies missed the measured ones by 13% in the median and were mostly too high, most of all in the magnets Fe and FeSn, at 1.7 and 2.6 times the measured."}, "notes": ["BoltzTraP2 interpolated the bands from 480 irreducible k-points. The sums over the Fermi surface are at 300 K, without spin–orbit coupling. The plasma frequency is Drude's, unscreened. All electrons are taken to have one mean free path λ, which isn't calculated. Correlations that make electrons heavier are left out."], "structure": {"cell": {"a": 5.613, "c": 6.114}, "sites": [["Ni", "4c", 0, 0.5, 0], ["Ir", "2a", 0, 0, 0], ["Zn", "8f", 0.25, 0.25, 0.25]], "relaxed_in": "r²SCAN", "starting_structure": "a calculated one from the Alexandria database"}, "values": {"plasma_frequency_eV": 5.01, "rms_fermi_velocity_1e5_m_per_s": 6.38, "resistivity_times_mean_free_path_1e-16_ohm_m2": 13.1, "lowest_plasma_frequency_eV": 4.08, "highest_plasma_frequency_eV": 6.49, "resistivity_times_mean_free_path_along_best_axis_1e-16_ohm_m2": 8.1, "resistivity_times_mean_free_path_along_worst_axis_1e-16_ohm_m2": 19.0}, "ground_state": {"method": "r²SCAN", "program": "dft", "energy_above_hull_meV_per_atom": 37, "magnetic_order": "none"}, "notes_on_the_results": {"notes": ["The plasma frequency is 4.08 eV in the ab plane and 6.49 along c, with a root mean square of 5.01. On their own k-mesh, these sums have 0.32 states per eV and atom at the Fermi level.", "The resistivity times λ is 19.0 × 10⁻¹⁶ Ω m² in the ab plane and 8.10 along c, with a harmonic mean of 13.1."]}, "run_times": {"this_property": ["r²SCAN single point with band energies, 2 runs (7 atoms, 8×8×8 k-mesh): 14 s (bands at 75 k-points) and 20 s (bands at 196 k-points) on 4 vCPUs (AMD EPYC).", "r²SCAN single point with band energies, 3 runs (7 atoms, 8×8×8 k-mesh): from 7 s (bands at 480 k-points) to 10 s (bands at 320 k-points) on 16 vCPUs (AMD EPYC), summing to 26 s.", "BoltzTraP2, band interpolation and Boltzmann transport, 3 runs (7 atoms, 5 bands): from 8 s (196 irreducible k-points) to 13 s (480 irreducible k-points) on 4 vCPUs (AMD EPYC), summing to 31 s.", "Together these used 11 vCPU-minutes."]}}